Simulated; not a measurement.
{"formula": "Ca6Si2O", "space_group": "P2_1/c", "property": "relaxed structure and formation energy", "method": {"name": "r²SCAN", "program": "dft", "known_error": "On alloys and other crystals with few anions or none in our tests, it missed measured formation enthalpies by 0.05 eV per atom and volumes by 1.5% on average. Its competing phases and elements may have used one too. Put on one zero, their energies agreed within 0.13 meV per atom in nine of ten, but about one magnetic run in fifty ended in another state."}, "notes": ["A learned potential took the relaxation's first steps, and DFT finished it. No distortion of lower symmetry was looked for, except any that an order of spins or orbitals brings, so the crystal may be unstable against one.", "The hull is built from a list of measured and predicted phases of these elements, in the same method. Most of those were relaxed by a learned potential and then loosely by DFT, which in a few left the potential's cell as it was.", "A label such as Ca1 counts that element's sites, in the structure's order.", "The formation energy is relative to fcc Ca, diamond Si and O₂ molecules.", "Our list of phases has no other structure of this formula, so none was compared."], "caution": "Some of these results are doubtful; see the notes after them.", "structure": {"cell": {"a": 6.769, "b": 6.882, "c": 11.75, "beta": 125.12}, "sites": [["Ca", "4e", 0.1768, 0.0134, 0.2445], ["Ca", "4e", 0.238, 0.7159, 0.0353], ["Ca", "4e", 0.3201, 0.2035, 0.0363], ["Si", "4e", 0.2598, 0.0408, 0.7503], ["O", "2a", 0, 0, 0]], "relaxed_in": "r²SCAN", "before_relaxation": {"source": "a calculated one from the Alexandria database", "space_group": "P2_1/c", "cell": {"a": 6.775, "b": 6.983, "c": 11.783, "beta": 125}, "sites": [["Ca", "4e", 0.1704, 0.0167, 0.2448], ["Ca", "4e", 0.2365, 0.7113, 0.0388], ["Ca", "4e", 0.3285, 0.1985, 0.04], ["Si", "4e", 0.2635, 0.051, 0.7503], ["O", "2a", 0, 0, 0]]}}, "values": {"formation_energy_eV_per_atom": -1.025, "energy_above_hull_meV_per_atom": 67, "cohesive_energy_eV_per_atom": 3.77, "band_gap_eV": 0.48, "gap_is_direct": false, "least_direct_gap_eV": 0.81, "density_g_per_cm3": 2.32, "volume_Å3_per_atom": 24.87, "magnetic_order": "none", "dimensions_of_bonding": 3, "is_polar": false, "nearest_neighbours_Å": {"Ca–O": 2.4, "Ca–Si": 3.0}, "neighbours": {"Ca1": "1 O at 2.40 Å and 2 Si at 3.01 and 3.11 Å", "Ca2": "1 O at 2.41 Å and 3 Si (1 at 3.02, 1 at 3.29 and 1 at 3.32 Å)", "Ca3": "1 O at 2.40 Å and 3 Si (1 at 3.00, 1 at 3.28 and 1 at 3.34 Å)", "Si": "8 Ca at 3.00 to 3.34 Å [2 more Ca at 3.80 to 3.85 Å]", "O": "6 Ca (4 at 2.40 and 2 at 2.41 Å) [OCa₆ octahedron]"}, "shortest_distances_of_other_pairs_Å": {"Ca–Ca": 3.37}, "lowest_mixture_of_other_formulas": [{"formula": "Ca3SiO", "space_group": "Imma", "share_of_atoms": 0.556, "formation_energy_eV_per_atom": -1.64, "structure_is_from": "the Materials Project"}, {"formula": "Ca2Si", "space_group": "Pnma", "share_of_atoms": 0.333, "formation_energy_eV_per_atom": -0.544, "structure_is_from": "the Materials Project"}, {"formula": "Ca", "share_of_atoms": 0.111}], "energy_above_that_mixture_meV_per_atom": 67}, "notes_on_the_results": {"notes": ["With a gap as narrow as this crystal's, r²SCAN can put the wrong valley lowest, as it does in Ge.", "The relaxed crystal is itself among the listed phases, one from Alexandria.", "No moments survive from a start with parallel spins.", "The band gap is indirect, from the zone-boundary point k = (0.5, 0, 0) to Γ. The least direct gap lies at the zone-boundary point k = (0.5, 0, 0). Here k is in the reciprocal axes of the conventional cell.", "In r²SCAN, a gap as narrow as this crystal's is often half the real one, or less."]}, "run_times": {"relaxation_and_ground_state": ["The learned potential PET-MAD, first guess at the structure, which DFT may not use (18 atoms): 11 s on 4 vCPUs (Intel Xeon).", "r²SCAN single point (18 atoms, 24 k-points, spin-polarised): 24 s on 4 vCPUs (AMD EPYC).", "r²SCAN single point (18 atoms, 96 k-points): 10 s on 16 vCPUs (AMD EPYC).", "r²SCAN relaxation (18 atoms, 48 k-points, 6 steps): 15 s on 16 vCPUs (AMD EPYC).", "r²SCAN single point with band energies, 2 runs (18 atoms, 60 k-points): 8 s (bands at 21 k-points) and 24 s (bands at 103 k-points) on 16 vCPUs (AMD EPYC).", "Together these used 18 vCPU-minutes."]}}